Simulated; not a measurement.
{"formula": "ErRuSi", "space_group": "Pnma", "property": "Mössbauer parameters", "of": {"nucleus": "99Ru"}, "method": {"name": "r²SCAN", "program": "our DFT code", "known_error": "In our tests its isomer shifts missed 11 measured ones by 0.06 mm/s on average, of a range of 1.9."}, "notes": ["The parameters are for atoms at rest. Velocities are for the γ ray of 89.4 keV. The coupling is eQVzz, for the excited level's tabulated quadrupole moment Q of +231 mb (Stone, IAEA, INDC(NDS)-0833, 2021).", "The isomer shift is against Ru metal, from the density at the nucleus by a straight line that is fitted to the measured shifts of 11 sites. Four of those are complex ions, which we calculated in salts of our own choice. We haven't compared this nucleus's calculated couplings with measured ones. Any hyperfine field from the 4f moments of Er is left out.", "The remaining notes are on the crystal's structure and ground state.", "Er is calculated as trivalent, with its 4f electrons held in the core, so their moment and levels are left out. Its PAW file is pslibrary's, regenerated with an added f projector that was set by agreement with VASP."], "caution": "The crystal's structure or ground state is in some doubt; see the notes after the results.", "structure": {"cell": {"a": 6.917, "b": 4.292, "c": 7.029}, "sites": [["Er", "4c", 0.0138, 0.25, 0.1878], ["Ru", "4c", 0.3465, 0.25, 0.934], ["Si", "4c", 0.1962, 0.25, 0.6064]], "relaxed_in": "r²SCAN", "starting_structure": "a calculated one from the Materials Project"}, "values": {"sites": {"Ru": {"isomer_shift_mm_per_s": -0.22, "quadrupole_coupling_mm_per_s": 0.49, "Vzz_1e21_V_per_m2": 6.28, "asymmetry": 0.24, "Vzz_axis": "at 20° to its shortest bond (to Si)"}}}, "ground_state": {"method": "r²SCAN", "program": "our DFT code", "energy_above_hull_meV_per_atom": 0, "magnetic_order_without_4f_moments": "none"}, "notes_on_the_results": {"notes": ["By Löwdin's projections, Ru's d orbitals hold 7.53 electrons, and dxy + dx²−y² − (dxz + dyz)/2 − dz² is +0.06, with z along the axis of Vzz. These counts move charge from anions to cations, so they compare only between sites with like neighbours, and to about 0.03 electron. A positive imbalance makes Vzz more positive, but uneven p orbitals, which aren't counted, often outweigh it.", "The remaining notes are on the crystal's structure and ground state.", "Learned potentials relaxed some other structures of this formula and put them higher, and DFT didn't calculate them, so one may still be lower."]}, "run_times": {"this_property": ["Our DFT code, r²SCAN single point with electric field gradients (12 atoms, 924 k-points): 16 s on 16 vCPUs (AMD EPYC).", "Our DFT code, r²SCAN single point with electric field gradients (12 atoms, 400 k-points): 26 s on 4 vCPUs (AMD EPYC).", "Our DFT code, r²SCAN single point (12 atoms, 400 k-points): 39 s on 4 vCPUs (AMD EPYC).", "Together these used 8.6 vCPU-minutes."]}}